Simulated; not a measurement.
{"property": "migration barrier, by several methods", "host": "SiO2", "host_structure": "α-quartz", "defect": "interstitial Al", "charge": 3, "unpaired_electrons": 0, "definition": "The highest point of the lowest path that was found on which the guest can travel without end in at least one direction, counted from the defect's lowest form (a form is a relaxed local minimum), at a fixed charge and spin. As for diffusion in equilibrium, the path needn't pass through that form, though a guest that starts there has to get out of it first. The guest may take a host atom's site while that atom stays beside it (within 3.3 Å for the lowest form, unless the path has a lower one, and about 4.7 Å on the way, or 0.3 Å more in the larger cell). It leaves out the energy to form the defect, and any trapping at others. That path is r²SCAN's, for travel along [0 0 1]. A rough first look in r²SCAN tried the charges +3 and +1. This one was taken as the lowest of those over part of the gap. It needn't be the stable one at a given Fermi level.", "in_every_method": "The structures are r²SCAN's, in fixed supercells on the host's r²SCAN lattice, and the other methods' values are at those. A method shares the doubts of those that it builds on. There is no zero-point, thermal or spin–orbit term, and the two functionals have no added dispersion term. The values are for supercells with no spin polarisation, and a state with opposite moments on two parts of the defect can be lower. A charged cell has a uniform background, and no correction, which would nearly cancel in a barrier.", "check_against_measurements": "The only measured barriers of interstitials in oxides were of H, Li and He in TiO₂, SnO₂ and In₂O₃. The methods agreed far better with each other than with those. The search can miss a lower form or path, which no later method would mend, and a measured barrier can include trapping or be along a harder direction.", "methods": [{"method": "r²SCAN", "program": "dft", "how": "Plane-wave PAW DFT, on the host's r²SCAN lattice, with the supercell fixed and all atoms free. Forms were relaxed from many starts and joined by climbing-image elastic bands, in r²SCAN at 420 eV, in 72 sites with one mean-value k-point. The search then went on from its low forms and hops in 243 sites with the Γ point. In all it took 80 relaxations and 36 bands in r²SCAN. r²SCAN's barrier is from single points on the deciding structures, at 520 eV with one mean-value k-point. Those runs were made earlier, and aren't among the times below.", "known_error": "It missed 5 measured barriers in oxides by 0.42 eV on average (at worst 1.16 too low).", "barrier_eV": 0.18}, {"method": "HSE06", "program": "dft", "how": "r²SCAN's value, plus the change from r²SCAN to HSE06 in self-consistent single points, in 72 sites at 520 eV with one mean-value k-point.", "known_error": "It missed 5 measured barriers in oxides by 0.44 eV on average (at worst 1.17 too low).", "barrier_eV": 0.17}, {"method": "RPA+ on r²SCAN's orbitals", "program": "dft", "how": "r²SCAN's value, plus the change from r²SCAN to exact exchange with random-phase correlation and a local short-range correction, evaluated once on r²SCAN's orbitals. That is for the whole cell of 72 sites at 500 eV, without the cores' correlation, at the one k-point (½, ½, 0).", "known_error": "It missed 5 measured barriers in oxides by 0.47 eV on average (at worst 1.16 too low). Another k-point moved its change by up to 0.24 eV in a test with a small gap, and by 0.03 or less in four others.", "barrier_eV": 0.17, "each_run_with_its_scf": ["7.4 minutes on 32 vCPUs, with 14 GiB", "6.7 minutes on 32 vCPUs, with 14 GiB"]}, {"method": "RPA+ on HSE06's orbitals", "program": "dft", "how": "HSE06's value, plus the change from HSE06 to exact exchange with random-phase correlation and a local short-range correction, evaluated once on HSE06's orbitals. That is for the whole cell of 72 sites at 500 eV, without the cores' correlation, at the one k-point (½, ½, 0).", "known_error": "It missed 5 measured barriers in oxides by 0.47 eV on average (at worst 1.16 too low). Other k-points moved its change by up to 0.05 eV in five hops in Si and Ge.", "barrier_eV": 0.18, "each_run_with_its_scf": ["8.0 minutes on 32 vCPUs, with 18 GiB", "8.8 minutes on 32 vCPUs, with 18 GiB"]}, {"method": "CCSD(T) embedded in RPA+", "program": "dft", "how": "The value in RPA+ on HSE06's orbitals, plus the change when coupled cluster with singles, doubles and perturbative triples replaces it for 48 electrons on and around 1 Al, 6 O and 2 Si, in the same cell and at the same k-point. It keeps about 8 to 11 virtual natural orbitals for each occupied one, with an MP2 correction for more. The rest of the crystal stays in RPA+.", "known_error": "It missed 5 measured barriers in oxides by 0.46 eV on average (at worst 1.13 too low). A larger region or more virtual orbitals moved it by up to 0.03 eV in five simple closed-shell hops.", "barrier_eV": 0.18, "each_run_with_its_scf_and_rpa": ["23.4 minutes on 32 vCPUs, with 25 GiB", "23.4 minutes on 32 vCPUs, with 26 GiB"]}], "warnings_in_those_runs": {"correlation_precision": "With these settings, the correlated method runs partly below double precision."}, "structures": {"about": "r²SCAN's places in the smaller cell, in Å, of the atoms near the change, at the minimum and then at the saddle, where like atoms are paired by nearness. The saddle needn't lie beside the minimum, so the arrows needn't show a single hop, and an atom's periodic image may be nearer to the guest than the place that is shown. A star marks CCSD(T)'s region.", "unit_cell_ang": [[4.921, 0.0, 0.0], [-2.46, 4.262, 0.0], [0.0, 0.0, 5.416]], "supercell_ang": [[9.842, 0.0, 0.0], [-4.921, 8.523, 0.0], [0.0, 0.0, 10.833]], "atoms": ["Al* 0.00 0.00 0.00 → 0.05 0.16 0.78", "O* -1.68 -0.53 2.97 → -1.30 -0.61 2.56", "Si* -2.67 0.06 1.87 → -2.64 0.05 1.87", "Si* -1.17 -1.93 3.65 → -1.02 -1.95 3.56", "O* 0.19 1.66 -0.66 → 0.23 1.69 -0.45", "O* -1.54 0.66 0.65 → -1.66 0.84 0.70", "O* 1.26 -0.85 0.98 → 1.45 -0.97 1.14", "O* 0.10 -1.51 -0.98 → -0.02 -1.27 -0.66", "O* 1.29 1.25 2.39 → 1.25 1.12 2.24", "O -1.15 -3.00 2.44 → -1.10 -3.16 2.50", "Si -1.29 2.23 0.00 → -1.32 2.29 -0.10", "O 0.32 -1.68 4.21 → 0.46 -1.71 4.12", "Si 1.31 -2.27 0.00 → 1.25 -2.19 -0.02", "O -3.51 1.32 2.35 → -3.47 1.10 2.70", "O -2.16 -2.41 4.82 → -2.08 -2.19 4.73", "O -3.54 -1.01 1.09 → -3.56 -1.02 1.16", "Si 2.36 0.17 1.88 → 2.52 0.08 1.94", "O -1.74 -0.49 -2.40 → -1.79 -0.36 -2.33", "Si -1.33 -1.95 -1.88 → -1.29 -1.75 -1.73", "Si 1.28 2.34 -1.87 → 1.28 2.24 -1.73", "O -1.71 0.65 6.04 → -1.70 0.66 6.06"]}, "run_times": ["r²SCAN single point, in the DFT code, 2 runs (73 atoms): 8 s each on 16 vCPUs (AMD EPYC).", "HSE06 single point, in the DFT code, 2 runs (73 atoms): 26 s each on 16 vCPUs (AMD EPYC).", "RPA+ single point on r²SCAN's orbitals, in the DFT code, 2 runs (73 atoms): 404 to 445 s each on 32 vCPUs (AMD EPYC).", "RPA+ single point on HSE06's orbitals, in the DFT code, 2 runs (73 atoms): 483 to 532 s each on 32 vCPUs (AMD EPYC).", "CCSD(T) within RPA+ single point on HSE06's orbitals, in the DFT code, 2 runs (73 atoms): 1,404 s each on 32 vCPUs (AMD EPYC)."]}